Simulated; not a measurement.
{"formula": "BaGe2O5", "space_group": "Cmce", "property": "point defect", "of": {"defect": "Sb on Ge's site", "site": ["Ge", "8f", 0, 0.1721, 0.8176]}, "method": {"name": "r²SCAN supercell at one k-point, searched from several starting structures in PBEsol, relaxed in VASP, given its energies by single points in our DFT code, corrected for its size, and set against HSE06's band edges", "program": "VASP 6.6.1 for the supercells' structures, with our DFT code for their energies, our DFT code for the band edges and the permittivity, and pydefect 0.10.1 for the correction", "known_error": "Twenty donors' levels were 0.15 eV from measured ones on average, but the seven deeper than 0.1 eV were 0.4 off and the worst 1.4; formation energies were 0.5 eV off for Schottky and Frenkel pairs, nearly all in halides, and a like calculation of neutral oxygen vacancies was 0.8 eV off. All those tests but the oxygen vacancies' had VASP's energies for the supercells, and not our DFT code's. The cells weren't relaxed again in our DFT code, which would usually change the energies only slightly."}, "notes": ["The remaining notes are on the crystal's structure and ground state.", "The measured crystal that matches it was made under high pressure, and may be only metastable at normal pressure.", "The gap in r²SCAN is typically 20 to 30% too narrow, by our tests."], "caution": "Some of these results are doubtful; see the notes after them.", "values": {"host_band_gap_eV": 3.91, "stable_charges": [1, 0], "further_charges_may_be_stable": true, "transition_levels": [{"charges": "+1/0", "above_valence_band_eV": null, "below_conduction_band_eV": null}], "formation_energy_with_fermi_level_at_valence_band_top_eV": {"+1": -2.53, "0": null, "-1": 5.11}, "formation_energy_with_fermi_level_in_mid_gap_eV": -0.58, "growth_for_these_energies": {"favours_the_defect": "most", "chemical_potentials_from_elements_at_0_K_eV": {"Sb": 0.0, "Ge": -0.9}, "in_equilibrium_with": ["the phases into which the crystal would decompose, in its place", "elemental Sb", "solid BaGeO₃ from OQMD", "solid BaSb₂O₆ from the Materials Project"]}, "unpaired_electrons": {"+1": 0, "0": 1}}, "structure": {"cell": {"a": 5.546, "b": 9.874, "c": 14.359}, "sites": [["Ba", "8f", 0, 0.1629, 0.0806], ["Ge", "8f", 0, -0.0041, 0.359], ["Ge", "8f", 0, 0.1721, 0.8176], ["O", "8e", 0.25, 0.2536, 0.25], ["O", "8f", 0, -0.0055, 0.2386], ["O", "8f", 0, 0.1676, 0.3989], ["O", "16g", 0.2437, 0.0903, 0.9063]], "relaxed_in": "r²SCAN", "starting_structure": "a measured one from the Crystallography Open Database"}, "ground_state": {"method": "r²SCAN", "program": "our DFT code", "energy_above_hull_meV_per_atom": 29, "magnetic_order": "none"}, "notes_on_the_results": {"notes": ["Charges from +1 to −1 were calculated, in a supercell of 96 atoms whose images lie 9.7 Å apart. There, at one mean-value k-point, away from Γ, VASP relaxed ten defect structures with PBEsol, and then, with r²SCAN, the best at each charge that the defect held. A relaxation stops, often at its first step in the second functional, once it is predicted to gain under 4 meV more in the first or 8 meV in the second, and that gain is counted. One that runs out of steps may have up to 50 meV left. The size correction (after Kumagai and Oba) uses a static permittivity of 11.1 to 14.9 by axis. Of two sites it is on the one that is lowest at a charge of +1, by 1.19 eV in PBEsol. Its other charges were started only there, and on another site its levels may differ.", "Aligned by the mean electrostatic potential, HSE06's valence-band top lies 0.86 eV below r²SCAN's, and its conduction-band bottom 0.31 eV above r²SCAN's, whose gap is 2.74 eV with the supercell's settings. Unless it is said below, a deep level stays put while those edges move, so its depth changes by that edge's shift.", "The formation energies and levels are from single points in our DFT code with r²SCAN, at the same k-point, on the structures that VASP relaxed: the perfect cell's and the defect's at charges of +1, 0 and −1, and also as the trapped electron distorts it. The elements' energies are our DFT code's too, as the chemical potentials are. The structures, the spins, the orbitals that decide which states count and the relaxation that follows a capture are VASP's. So are r²SCAN's own gap and band edges above.", "It isn't known whether the defect can turn negative.", "At a charge of +1, it has 6 O at 1.93 to 2.05 Å, where Ge had 6 O at 1.83 to 2.02 Å. At a charge of 0 the defect has the localised electron. 31% of its orbital is on one Sb, with 42% in all on five O nearby. The Sb's 6 bonds to O, of 1.93 to 2.05 Å, lengthen by between 0.04 and 0.18 Å.", "At a charge of −1 it or the atoms near it can rearrange, but the best such structure that was found misses being stable by 0.18 eV where it comes nearest: it has 5 O at 2.02 to 2.36 Å, where Ge had 6 O at 1.83 to 2.02 Å (of which 1 O is now 2.50 Å away).", "These energies put the crystal 29 meV per atom above its competing phases of other formulas, which is within the functional's error, so it is taken as level with them, which narrows the chemical potentials' range or fixes them.", "The following capture's numbers are only for information, and aren't settled, since the energy of one of its two charges isn't. At a charge of 0 the defect can capture a hole from the valence-band top, which frees 3.56 eV. The atoms then move, by 2.5 amu^½ Å in mass-weighted distance, and give 1.30 eV to phonons, so the emission peaks at 2.25 eV. Of that relaxation, 0.31 eV is the correction for the cell's size, mostly for the ions' polarisation beyond it. The motion and its forces are only those within the cell. By the forces that set off that motion, the phonons' mean energy is 69 meV, and so the Huang–Rhys factor is 19. That makes the band 0.70 eV wide at half its height in the cold, and 0.76 eV at 300 K. The two states' parabolas cross 0.98 eV up, which is the classical barrier to capture without light. Any error in HSE06's gap passes into these energies.", "At a charge of 0 the electron is loosely trapped. In our tests such ones came out up to 1.1 eV deeper than in HSE06, so that charge's energy and levels aren't settled.", "These numbers aren't settled, and are only for information. With the Fermi level at the valence-band top, the formation energy came out at 1.02 eV at a charge of 0. A localised carrier's energy is from an orbital of the distorted cell without it, and moves with its band edge from r²SCAN to HSE06. Counted from the valence-band top, the runs put the level (+1/0) at 3.56 eV.", "O₂ is taken as no richer than at 1000 K and 1 bar, and all else is at 0 K. With the Fermi level less than 2.53 eV above the valence-band top its energy is below zero, so it would form until it had pushed the Fermi level back.", "Only the nearest neighbours are listed, so longer bonds may be left out. HSE06 often makes so wide a gap too narrow, by a few tenths of an eV or, in the widest, by over 2 eV, so levels may lie further from one edge or both than is given, and one just inside the true gap may be missed. The edges' error also passes into the formation energies of charged states, and of those with a shallow or localised carrier."]}, "run_times": {"this_property": ["Our DFT code, r²SCAN single point, 6 runs: from 18 s (32 atoms, 32 k-points) to 66 s (96 atoms, 1 k-point, spin-polarised) on 4 vCPUs, summing to 4.2 min.", "Our DFT code, HSE06 single point (32 atoms, 32 k-points): 2.7 min on 16 vCPUs (AMD EPYC).", "Our DFT code, r²SCAN single point with band energies, 2 runs (32 atoms, 54 k-points): 33 s (bands at 4 k-points) and 96 s (bands at 13 k-points) on 4 vCPUs.", "Our DFT code, r²SCAN DFPT Γ-point phonons, permittivity and Born charges with their ground state (32 atoms, 50 k-points, further k-points of its own for the field's response): 3.4 min on 16 vCPUs (AMD EPYC).", "pydefect, finite-size charge corrections, 16 runs: 2 to 4 s each on 4 vCPUs (AMD EPYC), summing to 39 s.", "Its runs, timed or not, include those on the perfect crystal, and any on an element, but not those behind its hull of competing phases."]}}